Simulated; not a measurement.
{"formula": "Mg0.867Pt0.133S", "space_group": "Fm-3m", "property": "random alloy", "of": {"alloy": "Mg1-xPtxS", "x": 0.133}, "method": {"name": "r²SCAN on a special quasirandom cell of 60 atoms, at 0 K and without the entropy of mixing; the gap is HSE06's without spin–orbit coupling, from that cell's highest filled level to its lowest empty one", "program": "The DFT code, and icet 4.0 for the arrangement", "known_error": "In our tests on nine compounds of Pd, Pt or Ir without moments, none an oxide, fluoride or chloride, HSE06 missed the measured gap by 0.3 eV on average, either way."}, "notes": ["The gap is that of one small arrangement, whose outermost levels may lie on a few atoms, so it can differ in a larger cell.", "Spin–orbit coupling is left out, which may narrow the gap.", "The cell holds only 4 Pt atoms, so it is a rough stand-in for a random alloy.", "The distances are means over each shared site's 6 nearest atoms.", "The formation energy is relative to hcp Mg, fcc Pt and orthorhombic S₈."], "caution": "Some of these results are doubtful; see the notes after them.", "structure": {"cell": {"a": 5.232}, "sites": [[{"Mg": 0.867, "Pt": 0.133}, "4a", 0, 0, 0], ["S", "4b", 0.5, 0.5, 0.5]], "relaxed_in": "r²SCAN", "starting_structure": "one between the relaxed MgS and PtS, both begun in the structure of MgS, which is a measured one from the Crystallography Open Database"}, "values": {"band_gap_eV": 1.77, "mixing_energy_meV_per_atom": 40.5, "interaction_parameter_eV_per_shared_site": 0.701, "formation_energy_eV_per_atom": -1.418, "net_spin_moment_μB_per_atom": 0.0, "density_g_per_cm3": 3.68, "volume_Å3_per_atom": 17.87, "volume_above_vegards_law_percent": 3.1, "mean_nearest_neighbour_distances_Å": {"Mg–S": 2.63, "Pt–S": 2.6}}, "ground_state": {"method": "r²SCAN", "program": "dft", "energy_above_hull_meV_per_atom": 108}, "notes_on_the_results": {"notes": ["By a learned potential, PtS would distort in this structure and gain 220 meV per atom. Its energy and volume leave that out, while the alloy's cell was free to distort, so the mixing energy may be too low, and the departure from Vegard's law may be the distortion's.", "Among measured and predicted phases the hull is of MgS (Fm-3m) and PtS (P4_2/mmc), and lies 67 meV per atom below the end members in this structure, from which the mixing energy is taken.", "Neither end member was found to have moments, and the cell was started with parallel spins on Pt. Another cell, which was started without spin, gave a mixing energy of 40.5 meV per atom, at x = 0.133. No other start was tried, so a lower state may exist.", "The cell ended with next to no moment.", "The structure is the supercell's average, in MgS's symmetry, and the atoms lie up to 0.47 Å from its sites. A learned potential took the relaxation's first steps, and DFT finished it."]}, "run_times": {"this_property": ["r²SCAN single point, 2 runs (2 atoms): 4 s (6×6×6 k-mesh, spin-polarised) and 5 s (1,024 k-points) on 4 vCPUs (Intel Xeon).", "r²SCAN relaxation (2 atoms, 6×6×6 k-mesh, 4 steps): 3 s on 4 vCPUs (Intel Xeon).", "r²SCAN single point with band energies, 3 runs (2 atoms, 6×6×6 k-mesh): from 3 s (bands at 18 k-points) to 4 s (bands at 68 k-points) on 4 vCPUs (Intel Xeon), summing to 10 s.", "The learned potential PET-MAD, first guess at the structure, which DFT may not use (2 atoms): 9 s on 4 vCPUs (AMD EPYC).", "r²SCAN single point, 4 runs (2 atoms): from 4 s (12×12×12 k-mesh, light settings) to 5 s (12×12×12 k-mesh, spin-polarised, light settings) on 4 vCPUs (AMD EPYC), summing to 19 s.", "r²SCAN single point, 2 runs (60 atoms, 96 k-points): 94 s to 1.9 min each on 16 vCPUs (AMD EPYC).", "r²SCAN relaxation, 2 runs (2 atoms): 7 s (14×14×14 k-mesh, 5 steps) and 10 s (19×19×19 k-mesh, 4 steps) on 4 vCPUs (AMD EPYC).", "r²SCAN relaxation, 3 runs (60 atoms, 48 k-points, 6 steps): from 2.2 min to 6.1 min (spin-polarised) on 16 vCPUs (AMD EPYC), summing to 13 min.", "r²SCAN single point with band energies (2 atoms, 11×11×11 k-mesh, bands at 232 k-points): 6 s on 4 vCPUs (AMD EPYC).", "r²SCAN single point with band energies, 2 runs (60 atoms, 12 k-points): 61 s (bands at 36 k-points) and 1.9 min (bands at 77 k-points) on 16 vCPUs (AMD EPYC).", "The learned potential PET-OMat, relaxations of the shaken end members, with the choice of their supercell (60 atoms): 69 s on 4 vCPUs (AMD EPYC).", "icet and the learned potential PET-OMat, search for a special quasirandom structure, and its relaxation to start DFT from (60 atoms): 39 s on 4 vCPUs (AMD EPYC).", "HSE06 single point with band energies (60 atoms, 8 k-points, bands at 5 k-points): 1.9 min on 32 vCPUs (AMD EPYC).", "Together these used 6.3 vCPU-hours.", "Its runs, timed or not, include those on its pure end members."]}}